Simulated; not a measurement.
{"formula": "Rb2HfMoN4", "space_group": "I-4", "property": "refractive index and optical absorption", "method": {"name": "r²SCAN by independent particles, moved to HSE06's gap, without excitons, local fields, phonons or spin–orbit coupling", "program": "dft", "known_error": "In our tests on 54 crystals with direct gaps over 1.2 eV, it missed the refractive index measured below the gap by 3% on average, while Abbe numbers were about a quarter too high, and absorption near the edge was often only half the measured."}, "notes": ["The onsets share the error of HSE06's gap. In our tests on 150 semiconductors to which it gave 1 to 4 eV, HSE06 missed the measured gap by 0.3 eV on average, and was up to about 1 eV too narrow in ionic ones.", "Coordinates of k are in the reciprocal axes of the conventional cell.", "The remaining notes are on the crystal's structure and ground state.", "One of its competing phases is an azide, and r²SCAN makes azides too stable beside N₂. So an azide can seem stable though the real one would release energy by giving off N₂.", "The gap in r²SCAN is typically 20 to 30% too narrow, by our tests."], "values": {"refractive_index_at_long_wavelengths": 2.33, "electronic_permittivity": 5.44, "refractive_index_at_589_nm": 2.52, "refractive_index_at_589_nm_by_polarisation": {"across c": 2.52, "along c": 2.51}, "birefringence_at_long_wavelengths": 0.007, "birefringence_at_589_nm": 0.01, "abbe_number": 8.3, "onset_of_direct_absorption_at_1_per_μm_eV": 3.04, "onset_above_band_gap_eV": 0.12, "onset_of_direct_absorption_at_10_per_μm_eV": 3.3, "direct_absorption_at_589_nm_per_μm": 0, "efficiency_of_an_ideal_solar_cell_0.5_μm_thick_by_direct_absorption_percent": 3.9}, "structure": {"cell": {"a": 6.016, "c": 8.68}, "sites": [["Rb", "2a", 0, 0, 0], ["Rb", "2c", 0, 0.5, 0.25], ["Hf", "2b", 0, 0, 0.5], ["Mo", "2d", 0, 0.5, 0.75], ["N", "8g", 0.0944, 0.2637, 0.6296]], "relaxed_in": "r²SCAN", "starting_structure": "a calculated one from the Open Quantum Materials Database"}, "ground_state": {"method": "r²SCAN", "program": "dft", "energy_above_hull_meV_per_atom": 8, "magnetic_order": "none"}, "notes_on_the_results": {"notes": ["Every transition is moved up by 0.65 eV, which makes the least direct gap 3.04 eV, as in HSE06. The band gap in HSE06 is 2.92 eV, and without phonons nothing is absorbed between the two.", "The transition across r²SCAN's least direct gap, at a point near k = (0, 0, 0.19), is allowed: its Kane energy 2|p|²/m is 2.23 eV, as a mean over polarisations (3.3 across c and 0.00 along c). That is summed over the 2 transitions within about 0.03 eV of the lowest.", "Some polarisation reaches 1 per μm at 3.04 eV, and at 3.21 eV all of them do, a spread of 0.17 eV. By axis, it is first reached at 3.04 eV across c and 3.21 eV along c.", "Up to 10 eV, the mean ε₂, smoothed by 0.1 eV, has peaks of 9.2 at 3.8 eV and 5.5 at 7.5 eV.", "Sunlight (AM1.5G) offers 2.3 mA/cm² above the band gap of 2.92 eV, of which a film 500 nm thick on a mirror, with no reflection at its front, absorbs 1.6 by direct transitions. With only the radiative loss of a perfect absorber with that gap, a film's efficiency would be 3.9%."]}, "run_times": {"this_property": ["HSE06 single point with band energies (8 atoms, 4×4×4 k-mesh, bands at 2 k-points): 13 s on 16 vCPUs (Intel Xeon).", "r²SCAN single point with independent-particle optics (8 atoms, 5×5×5 k-mesh, 80 bands, k·p interpolation between the k-points): 22 s on 4 vCPUs (Intel Xeon).", "r²SCAN single point with independent-particle optics (8 atoms, 5×5×5 k-mesh, 1 k-point for the optics, 24 empty bands): 10 s on 4 vCPUs (Intel Xeon).", "Together these used 5.6 vCPU-minutes."]}}